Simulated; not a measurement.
{"formula": "Cu2MoSe4", "space_group": "I-42m", "property": "band gap under pressure", "method": {"name": "r²SCAN+rVV10, from cells of slightly less and more volume with the shape and atoms relaxed, at 0 K", "program": "dft", "known_error": "In our tests of r²SCAN on nine mostly stiff crystals without moments, the gap's dE/d ln V was on average 1.0 eV from the measured one and its dE/dP 7 meV per GPa, though a soft crystal's error per GPa can be many times that."}, "notes": ["Its molecules, chains or layers are only weakly bound to one another, so the modulus, and any slope per GPa, is rough.", "The remaining notes are on the crystal's structure and ground state.", "r²SCAN+rVV10 puts Cu's and Ag's filled d levels too high, so such a compound's gap is typically 0.6 to 1.1 eV too narrow, and can close."], "structure": {"cell": {"a": 5.502, "c": 10.731}, "sites": [["Cu", "4c", 0, 0.5, 0], ["Mo", "2a", 0, 0, 0], ["Se", "8i", 0.2442, 0.2442, 0.1309]], "relaxed_in": "r²SCAN+rVV10", "starting_structure": "a calculated one, made by putting other elements into a structure from the Materials Project or the Crystallography Open Database and relaxing it with the learned potential PET-OMat"}, "values": {"gap_slope_with_pressure_meV_per_GPa": -75.2, "gap_slope_with_log_volume_eV": 1.91, "least_direct_gap_slope_with_log_volume_eV": 1.73, "hydrostatic_bulk_modulus_GPa": 25.3}, "ground_state": {"method": "r²SCAN+rVV10", "program": "dft", "energy_above_hull_meV_per_atom": 37, "band_gap_eV": 1.0, "magnetic_order": "none"}, "notes_on_the_results": {"notes": ["With 2% less and more volume (steps of 0.02 in ln V), and the shape and atoms relaxed, the pressure changes by +0.56 and −0.46 GPa, which is a bulk modulus of 25.3 GPa. Each 1% of volume changes a by 0.14% and c by 0.72%.", "The r²SCAN+rVV10 gap changes by −41 meV when squeezed and by +36 meV when stretched, so dE/d ln V is 1.91 eV and dE/dP is −75.2 meV per GPa.", "The least direct gap changes by −35 meV when squeezed and by +35 meV when stretched, so its dE/d ln V is 1.73 eV and its dE/dP is −68.4 meV per GPa."]}, "run_times": {"this_property": ["r²SCAN+rVV10 relaxation in a fixed cell, 5 runs (7 atoms, 245 k-points): from 7 s (1 step) to 12 s (3 steps) on 16 vCPUs (AMD EPYC), summing to 44 s.", "r²SCAN+rVV10 single point with band energies, 3 runs (7 atoms, 75 k-points, bands at 42 k-points): 15 to 16 s each on 4 vCPUs (AMD EPYC), summing to 46 s.", "Together these used 15 vCPU-minutes."]}}